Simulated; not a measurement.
{"material": "Ag(001) on RuO₂(101) (rutile structure)", "family": "metal films on metallic oxides", "design": {"metal": "Ag(001)", "substrate": "RuO2(101)"}, "interface": "Ag(001) on RuO₂(101) (rutile structure)", "metal_structure": "fcc", "model": "A clean film on a clean face, at 0 K. It is strained to a common cell with at least six of its atoms to a layer, and never to a smaller one or a multiple of that, even where the two lattices match, so it usually meets the face at many different sites. The work of adhesion is the work to part them, or twice the metal's surface energy if that is less. The contact angle follows from it by the Young–Dupré equation.", "method": "r²SCAN+rVV10 with PAW at 450 eV, in the DFT code. The learned potential PET-MAD searched for the face's reconstruction and the film's placing, and DFT relaxed the lowest that it found, with the ceramic's lower half held and the film's outer layers rigid. There is no dipole correction. Each material's crystal and surface energy, and an insulator's band edges, were calculated once beforehand, and aren't among this design's timed runs.", "check_against_measurements": {"summary": "No measurement of wetting was found for these crystals, so the values are unchecked. On insulating oxides and halides, the same method's changes were 0.73 J/m² off, against 0.84 for predicting none.", "properties": {}}, "known_limit": "There is no Hubbard U, and no spin unless the metal is a magnet, so the oxide's metal ions at the cut face may be poorly described.", "work_of_adhesion_J_per_m2": 1.41, "work_to_part_J_per_m2": 1.41, "work_to_part_before_sides_relax_J_per_m2": 1.59, "work_to_part_by_PET_MAD_J_per_m2": 0.92, "given_back_as_sides_relax_J_per_m2": {"film": 0.05, "ceramic": 0.12}, "contact_angle_degrees": 85, "metal_surface_energy_J_per_m2": 1.29, "ceramic_surface_energy_mean_of_both_faces_J_per_m2": 1.82, "first_layer_above_highest_ceramic_atom_angstrom": 1.9, "first_layer_to_nearest_ceramic_atom": {"Ag–O": {"least_angstrom": 2.19, "mean_angstrom": 2.35, "film_atoms": 6, "film_atoms_near_the_least": 4, "near_means_within_angstrom": 0.35}, "Ag–Ru": {"least_angstrom": 2.91, "mean_angstrom": 3.08, "film_atoms": 6, "film_atoms_near_the_least": 4, "near_means_within_angstrom": 0.35}}, "in_the_top_angstrom_of_a_cell_of_the_bare_face": "2 O and 2 Ru", "area_angstrom2": 48.6, "film_principal_strains": [0.0334, -0.0562], "angle_as_laid_between_film_shortest_in_plane_bond_and_face_shortest_repeat_degrees": 0.0, "k_mesh": [5, 3, 1], "crystals": ["RuO₂ is indexed in P42/mnm, with a = 4.467 Å, c = 3.104 Å, as DFT relaxed it. It started from the Crystallography Open Database's entry 9007541, which PET-MAD relaxed first."], "structure_relaxed_by_PET_MAD": {"cell_angstrom": [[-5.439, 0.0, 0.0], [0.0, -8.934, 0.0], [0.0, 0.0, 28.321]], "elements": ["O", "O", "O", "O", "Ru", "Ru", "Ru", "Ru", "O", "O", "O", "O", "O", "O", "O", "O", "Ru", "Ru", "Ru", "Ru", "O", "O", "O", "O", "O", "O", "O", "O", "Ru", "Ru", "Ru", "Ru", "O", "O", "O", "O", "O", "O", "O", "O", "Ru", "Ru", "Ru", "Ru", "O", "O", "O", "O", "Ag", "Ag", "Ag", "Ag", "Ag", "Ag", "Ag", "Ag", "Ag", "Ag", "Ag", "Ag", "Ag", "Ag", "Ag", "Ag", "Ag", "Ag", "Ag", "Ag", "Ag", "Ag", "Ag", "Ag"], "positions_angstrom": [[-4.715, -1.296, 5.501], [-4.715, -5.763, 5.501], [-1.996, -0.942, 5.5], [-1.996, -5.409, 5.5], [-3.49, -4.586, 6.234], [-3.49, -0.119, 6.234], [-0.77, -2.117, 6.234], [-0.77, -6.584, 6.234], [-2.409, -3.133, 6.985], [-2.409, -7.6, 6.985], [-5.129, -3.57, 6.985], [-5.129, -8.037, 6.985], [-0.999, -1.361, 7.987], [-0.999, -5.828, 7.987], [-3.719, -0.874, 7.987], [-3.719, -5.341, 7.987], [-5.311, -4.45, 8.744], [-5.311, -8.917, 8.744], [-2.591, -2.252, 8.743], [-2.591, -6.719, 8.743], [-4.193, -3.103, 9.532], [-4.193, -7.57, 9.532], [-1.473, -3.598, 9.532], [-1.473, -8.065, 9.532], [-2.771, -1.383, 10.517], [-2.768, -5.841, 10.522], [-0.051, -0.862, 10.52], [-0.051, -5.32, 10.517], [-1.652, -4.471, 11.324], [-1.656, -0.018, 11.311], [-4.371, -2.229, 11.323], [-4.374, -6.682, 11.313], [-0.516, -3.104, 12.095], [-0.545, -7.546, 12.06], [-3.235, -3.596, 12.096], [-3.265, -8.092, 12.06], [-4.578, -1.371, 13.079], [-4.575, -5.802, 13.069], [-1.86, -0.902, 13.064], [-1.859, -5.329, 13.081], [-3.486, -4.415, 13.872], [-3.476, -8.896, 13.821], [-0.765, -2.281, 13.87], [-0.755, -6.742, 13.817], [-2.28, -3.13, 14.69], [-2.284, -7.596, 14.538], [-5.0, -3.563, 14.678], [-5.006, -8.04, 14.543], [-5.006, -4.953, 16.506], [-5.02, -1.794, 16.505], [-5.042, -7.804, 16.723], [-7.715, -4.825, 16.5], [-7.751, -1.65, 16.474], [-7.762, -7.719, 16.723], [-6.392, -6.236, 18.688], [-6.394, -3.296, 18.608], [-6.402, -0.37, 18.678], [-3.676, -6.237, 18.688], [-3.672, -3.305, 18.606], [-3.677, -0.372, 18.682], [-5.035, -4.792, 20.784], [-5.035, -1.814, 20.784], [-5.035, -7.77, 20.784], [-7.755, -4.792, 20.784], [-7.755, -1.814, 20.784], [-7.755, -7.77, 20.784], [-6.395, -6.281, 22.821], [-6.395, -3.303, 22.821], [-6.395, -0.325, 22.821], [-3.676, -6.281, 22.821], [-3.676, -3.303, 22.821], [-3.676, -0.325, 22.821]]}, "structure_relaxed_by_DFT": {"cell_angstrom": [[-5.439, 0.0, 0.0], [0.0, -8.934, 0.0], [0.0, 0.0, 28.321]], "elements": ["O", "O", "O", "O", "Ru", "Ru", "Ru", "Ru", "O", "O", "O", "O", "O", "O", "O", "O", "Ru", "Ru", "Ru", "Ru", "O", "O", "O", "O", "O", "O", "O", "O", "Ru", "Ru", "Ru", "Ru", "O", "O", "O", "O", "O", "O", "O", "O", "Ru", "Ru", "Ru", "Ru", "O", "O", "O", "O", "Ag", "Ag", "Ag", "Ag", "Ag", "Ag", "Ag", "Ag", "Ag", "Ag", "Ag", "Ag", "Ag", "Ag", "Ag", "Ag", "Ag", "Ag", "Ag", "Ag", "Ag", "Ag", "Ag", "Ag"], "positions_angstrom": [[-4.715, -1.296, 5.501], [-4.715, -5.763, 5.501], [-1.996, -0.942, 5.5], [-1.996, -5.409, 5.5], [-3.49, -4.586, 6.234], [-3.49, -0.119, 6.234], [-0.77, -2.117, 6.234], [-0.77, -6.584, 6.234], [-2.409, -3.133, 6.985], [-2.409, -7.6, 6.985], [-5.129, -3.57, 6.985], [-5.129, -8.037, 6.985], [-0.999, -1.361, 7.987], [-0.999, -5.828, 7.987], [-3.719, -0.874, 7.987], [-3.719, -5.341, 7.987], [-5.311, -4.45, 8.744], [-5.311, -8.917, 8.744], [-2.591, -2.252, 8.743], [-2.591, -6.719, 8.743], [-4.193, -3.103, 9.532], [-4.193, -7.57, 9.532], [-1.473, -3.598, 9.532], [-1.473, -8.065, 9.532], [-2.758, -1.378, 10.52], [-2.756, -5.838, 10.524], [-0.037, -0.864, 10.524], [-0.037, -5.324, 10.52], [-1.649, -4.469, 11.316], [-1.65, -0.016, 11.308], [-4.37, -2.232, 11.316], [-4.368, -6.687, 11.308], [-0.518, -3.104, 12.076], [-0.541, -7.545, 12.053], [-3.238, -3.597, 12.076], [-3.261, -8.092, 12.053], [-4.569, -1.379, 13.075], [-4.563, -5.814, 13.064], [-1.844, -0.89, 13.065], [-1.848, -5.323, 13.075], [-3.484, -4.417, 13.845], [-3.478, -8.899, 13.815], [-0.763, -2.284, 13.85], [-0.759, -6.739, 13.814], [-2.286, -3.132, 14.619], [-2.294, -7.594, 14.499], [-5.007, -3.575, 14.607], [-5.013, -8.042, 14.501], [-5.023, -4.94, 16.437], [-5.026, -1.739, 16.457], [-5.024, -7.777, 16.679], [-7.732, -4.882, 16.465], [-7.756, -1.682, 16.41], [-7.744, -7.773, 16.684], [-6.381, -6.233, 18.617], [-6.386, -3.306, 18.522], [-6.39, -0.388, 18.609], [-3.666, -6.228, 18.611], [-3.665, -3.301, 18.522], [-3.664, -0.385, 18.612], [-5.028, -4.792, 20.679], [-5.028, -1.814, 20.679], [-5.028, -7.77, 20.679], [-7.747, -4.792, 20.679], [-7.747, -1.814, 20.679], [-7.747, -7.77, 20.679], [-6.387, -6.282, 22.717], [-6.387, -3.304, 22.717], [-6.387, -0.326, 22.717], [-3.668, -6.282, 22.717], [-3.668, -3.304, 22.717], [-3.668, -0.326, 22.717]]}, "run_times": ["search of a film's placings with PET-MAD (72 atoms): 61 s on 16 vCPUs (AMD EPYC).", "r²SCAN+rVV10 relaxation of a slab, 5 runs (24 to 72 atoms): 23 to 133 s each on 16 vCPUs (AMD EPYC, Intel Xeon)."]}